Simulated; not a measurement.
{"formula": "Ba2CaRe2N6", "space_group": "C2/m", "property": "effective masses", "method": {"name": "r²SCAN without spin–orbit coupling or phonons, as the bare bands' conductivity masses, averaged over each edge's carriers at 300 K", "program": "The DFT code and BoltzTraP2 26.3.1", "known_error": "In our tests against HSE06 with spin–orbit coupling, r²SCAN's mean masses were 8% off for the electrons of 12 semiconductors and 13% off for the holes of nine, which were mostly too light."}, "notes": ["A carrier's mass is the harmonic mean over directions.", "The distance to the next band is the least at one k-point, among the states within 0.1 eV of the edge.", "Spin–orbit coupling on its heavy atoms can change the masses markedly.", "Coordinates of k are in the reciprocal axes of the conventional cell.", "The remaining notes are on the crystal's structure and ground state.", "The gap in r²SCAN is typically 20 to 30% too narrow, by our tests."], "values": {"electron_mass_mₑ": 1.1, "electron_masses_by_direction_mₑ": {"along c": 0.6, "along b": 1.1, "normal to the bc plane": 28}, "electron_density_of_states_mass_mₑ": 3.2, "effective_density_of_conduction_states_at_300_K_per_cm3": 1.4e+20, "conduction_bottom_at": "near k = (0, 0.54, 0)", "distance_to_the_next_conduction_band_eV": 0.68, "hole_mass_mₑ": 2.5, "hole_masses_by_direction_mₑ": {"along b": 0.93, "at 8° from a": 8.9, "at 8° from the normal to the ab plane": 34}, "hole_density_of_states_mass_mₑ": 6.0, "effective_density_of_valence_states_at_300_K_per_cm3": 3.7e+20, "valence_top_at": "near k = (0.25, 0, 0)", "distance_to_the_next_valence_band_eV": 0.08}, "structure": {"cell": {"a": 10.776, "b": 6.174, "c": 7.231, "beta": 122.06}, "sites": [["Ba", "4i", 0.2123, 0, 0.6974], ["Ca", "2a", 0, 0, 0], ["Re", "4i", 0.4646, 0, 0.2953], ["N", "4i", 0.2706, 0, 0.1375], ["N", "8j", 0.0513, 0.2617, 0.2814]], "relaxed_in": "r²SCAN", "starting_structure": "a calculated one from the Alexandria database"}, "ground_state": {"method": "r²SCAN", "program": "dft", "energy_above_hull_meV_per_atom": 0, "magnetic_order": "none"}, "run_times": {"this_property": ["r²SCAN single point with band energies, 2 runs (11 atoms, 48 k-points): 5 s (bands at 2 k-points) and 15 s (bands at 85 k-points) on 4 vCPUs (AMD EPYC).", "r²SCAN single point with band energies, 4 runs (11 atoms, 48 k-points): from 8 s (bands at 292 k-points) to 10 s (bands at 320 k-points) on 16 vCPUs (AMD EPYC), summing to 35 s.", "BoltzTraP2, band interpolation and Boltzmann transport (11 atoms, 5 bands, 596 irreducible k-points): 8 s on 4 vCPUs (Intel Xeon).", "Together these used 11 vCPU-minutes."]}}